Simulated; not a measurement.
{"formula": "La2CoSi", "space_group": "Amm2", "property": "relaxed structure and formation energy", "method": {"name": "r²SCAN", "program": "dft", "known_error": "On magnetic metals in our tests, it missed measured formation enthalpies by 0.08 eV per atom and volumes by 2% on average. Its competing phases and elements may have used any of our builds. Put on one zero, their energies agreed within 0.13 meV per atom in nine of ten, but about one magnetic run in fifty ended in another state."}, "notes": ["A learned potential took the relaxation's first steps, and DFT finished it. No distortion of lower symmetry was looked for, except any that an order of spins or orbitals brings, so the crystal may be unstable against one.", "The hull is built from a list of measured and predicted phases of these elements, in the same method. Most of those were relaxed by a learned potential and then loosely by DFT, which in a few left the potential's cell as it was.", "In our tests the cohesive energies of 22 transition metals missed by 0.4 eV per atom on average, and a compound carries its elements' errors in proportion.", "The states at the Fermi level are averaged over about 0.1 eV.", "A label such as La1 counts that element's sites, in the structure's order.", "The formation energy is relative to double hcp La, ferromagnetic fcc Co (lower in r²SCAN than its usual form) and diamond Si.", "r²SCAN puts the magnetic metals Cr, Fe and Co too low in energy beside many of their compounds, so one that has been made can seem unstable, most of all where that element is among its competing phases. In our tests, the formation energies of CoSb, Co₂P, Zr₂Co, HfCo₂, FeGe, FeSi and Cr₃Si lay about 0.1 to 0.2 eV per atom above measured ones, but those of Pt's alloys with Cr or Fe (CrPt₃, FePt, FePt₃ and Fe₃Pt) lay about as far below.", "r²SCAN can give a metal moments that are too large, or that the real one lacks, and can choose the wrong order."], "caution": "Some of these results are doubtful; see the notes after them.", "structure": {"cell": {"a": 4.204, "b": 4.417, "c": 10.68}, "sites": [["La", "2a", 0, 0, 0], ["La", "2b", 0.5, 0, 0.2845], ["Co", "2a", 0, 0, 0.686], ["Si", "2b", 0.5, 0, 0.5877]], "relaxed_in": "r²SCAN", "before_relaxation": {"source": "a guess, made by putting other elements into a known structure and scaling its cell", "space_group": "Amm2", "cell": {"a": 4.21, "b": 4.474, "c": 10.232}, "sites": [["La", "2a", 0, 0, 0], ["La", "2b", 0.5, 0, 0.2964], ["Co", "2a", 0, 0, 0.7031], ["Si", "2b", 0.5, 0, 0.5974]]}}, "values": {"formation_energy_eV_per_atom": -0.382, "energy_above_hull_meV_per_atom": 107, "cohesive_energy_eV_per_atom": 4.7, "band_gap_eV": 0.0, "states_at_fermi_level_per_eV_per_atom": 0.8, "unenhanced_sommerfeld_coefficient_mJ_per_K2_per_mol_of_atoms": 1.88, "density_g_per_cm3": 6.11, "volume_Å3_per_atom": 24.79, "magnetic_order": "antiferromagnetic", "kind_of_order_is_decided_in_this_method": true, "net_moment_μB_per_formula_unit": 0.0, "dimensions_of_bonding": 3, "is_polar": true, "nearest_neighbours_Å": {"Co–Si": 2.35, "La–Co": 2.97, "La–Si": 3.05}, "neighbours": {"La1": "3 Co (2 at 2.97 and 1 at 3.35 Å), 4 Si at 3.19 Å and 6 La (2 at 3.69 and 4 at 3.82 Å)", "La2": "3 Si (2 at 3.05 and 1 at 3.24 Å), 4 Co at 3.23 Å and 6 La (2 at 3.69 and 4 at 3.82 Å)", "Co": "2 Si at 2.35 Å (127° apart) and 7 La (2 at 2.97, 4 at 3.23 and 1 at 3.35 Å)", "Si": "2 Co at 2.35 Å (127° apart) and 7 La (2 at 3.05, 4 at 3.19 and 1 at 3.24 Å)"}, "lowest_mixture_of_other_formulas": [{"formula": "LaCoSi", "space_group": "P4/nmm", "share_of_atoms": 0.536, "formation_energy_eV_per_atom": -0.642, "structure_is_from": "the Materials Project"}, {"formula": "La5CoSi2", "space_group": "Pbam", "share_of_atoms": 0.286, "formation_energy_eV_per_atom": -0.477, "structure_is_by_analogy": true}, {"formula": "La4Co", "space_group": "I4_1/amd", "share_of_atoms": 0.179, "formation_energy_eV_per_atom": -0.05, "structure_is_from": "Alexandria"}], "energy_above_that_mixture_meV_per_atom": 107}, "notes_on_the_results": {"notes": ["Another structure of this formula, one from Alexandria in space group R3m, lies 50 meV per atom below the crystal. That structure has a formation energy of −0.432 eV per atom and 28.1 Å³ per atom, and is listed with 4 atoms in its primitive cell. On its own mesh of k-points, that structure's gap is zero in r²SCAN.", "In its magnetic order, a distortion shifts atoms by up to 0.09 Å, which is averaged out in the structure that is given."]}, "run_times": {"relaxation_and_ground_state": ["The learned potential PET-OMat, first guess at the structure, which DFT may not use (4 atoms): 8 s on 4 vCPUs (AMD EPYC).", "r²SCAN single point, 9 runs: from 12 s (4 atoms, 120 k-points, spin-polarised) to 33 s (8 atoms, 240 k-points, spin-polarised, light settings) on 4 vCPUs (Intel Xeon), summing to 3.7 min.", "r²SCAN single point, 5 runs (spin-polarised): from 8 s (8 atoms, 240 k-points, light settings) to 56 s (16 atoms, 120 k-points, light settings) on 16 vCPUs, summing to 2.3 min.", "r²SCAN relaxation, 4 runs (spin-polarised): from 27 s (4 atoms, 420 k-points, 6 steps) to 3.3 min (4 atoms, 2,160 k-points, 11 steps) on 16 vCPUs, summing to 6.2 min.", "r²SCAN single point with band energies (8 atoms, 1,152 k-points, bands at 318 k-points, spin-polarised): 1.8 min on 16 vCPUs (Intel Xeon).", "Together these used 3.0 vCPU-hours."]}}